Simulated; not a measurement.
{"formula": "Sr4SbAsO", "space_group": "I4mm", "property": "point defect", "of": {"defect": "Sb vacancy"}, "method": {"name": "r²SCAN+rVV10 supercell at one k-point, searched from several starting structures in PBEsol, corrected for its size, and set against HSE06's band edges", "program": "VASP 6.6.1, with our DFT code for the band edges and the permittivity, and pydefect 0.10.1 for the correction", "known_error": "Seven anion vacancies' levels were 0.6 eV from measured ones on average; formation energies were 0.5 eV off for Schottky and Frenkel pairs, nearly all in halides, and a like calculation of neutral oxygen vacancies was 0.8 eV off."}, "notes": ["Charges from +3 to −1 were calculated, in a supercell of 56 atoms whose images lie 9.7 Å apart. There, at one mean-value k-point, away from Γ, VASP relaxed nine defect structures with PBEsol, and then, with r²SCAN+rVV10, the best at each charge that the defect held. A relaxation stops, often at its first step in the second functional, once it is predicted to gain under 4 meV more in the first or 8 meV in the second, and that gain is counted. One that runs out of steps may have up to 50 meV left. The size correction (after Kumagai and Oba) uses a static permittivity of 14 to 21 by axis.", "The remaining notes are on the crystal's structure and ground state.", "The gap in r²SCAN+rVV10 is typically 20 to 30% too narrow, by our tests.", "With spin–orbit coupling a gap in r²SCAN+rVV10 is usually too narrow, so it needn't be nearer the real one than the gap without."], "caution": "Some of these results are doubtful; see the notes after them.", "values": {"host_band_gap_eV": 1.74, "stable_charges": [2, 1, 0], "transition_levels": [{"charges": "+2/+1", "above_valence_band_eV": 0.59, "below_conduction_band_eV": 1.15}, {"charges": "+1/0", "above_valence_band_eV": 1.73, "below_conduction_band_eV": 0.01, "kind": "shallow donor"}], "formation_energy_with_fermi_level_at_valence_band_top_eV": {"+2": -1.21, "+1": -0.61, "0": 1.12}, "formation_energy_with_fermi_level_in_mid_gap_eV": 0.26, "growth_for_these_energies": {"favours_the_defect": "most", "chemical_potentials_from_elements_at_0_K_eV": {"Sb": -3.42}, "in_equilibrium_with": ["elemental Sr", "solid Sr₄As₂O from the Materials Project", "solid SrO from the Materials Project"]}, "opposite_growth": {"chemical_potentials_from_elements_at_0_K_eV": {"Sb": -0.54}, "in_equilibrium_with": ["solid Sr₄Sb₂O from the Materials Project", "solid SrO from the Materials Project", "solid SrAs from the Materials Project"], "adds_to_formation_energy_eV": 2.89}, "unpaired_electrons": {"+2": 1, "+1": 0}, "capture_of_a_carrier": {"charge_before": 2, "captures": "electron", "zero_phonon_line_eV": 1.15, "relaxation_energy_eV": 0.3, "mean_phonon_energy_meV": 25, "huang_rhys_factor": 12.0, "classical_barrier_to_nonradiative_capture_eV": 0.6, "emission_peak_if_radiative_eV": 0.85, "emission_width_at_300_K_eV": 0.3}}, "structure": {"cell": {"a": 4.871, "c": 17.063}, "sites": [["Sr", "2a", 0, 0, 0], ["Sr", "2a", 0, 0, 0.3498], ["Sr", "4b", 0, 0.5, 0.1608], ["Sb", "2a", 0, 0, 0.8039], ["As", "2a", 0, 0, 0.5317], ["O", "2a", 0, 0, 0.1465]], "relaxed_in": "r²SCAN+rVV10", "starting_structure": "a calculated one, made by putting other elements into a structure from the Materials Project or the Crystallography Open Database and relaxing it with the learned potential PET-OMat"}, "ground_state": {"method": "r²SCAN+rVV10", "program": "our DFT code", "energy_above_hull_meV_per_atom": 0, "magnetic_order": "none"}, "notes_on_the_results": {"notes": ["Aligned by the mean electrostatic potential, HSE06's valence-band top lies 0.21 eV below r²SCAN+rVV10's, and its conduction-band bottom 0.09 eV above r²SCAN+rVV10's, whose gap is 1.44 eV with the supercell's settings. These values leave out spin–orbit coupling, which narrows the ground state's gap by 0.13 eV. Unless it is said below, a deep level stays put while those edges move, so its depth changes by that edge's shift.", "The level (+1/0) is shallow: no deeper state of its electron was found by a search that began in PBEsol, and a hydrogen-like model with a calculated band mass of 0.28 free-electron masses binds it by roughly 0.011 eV.", "At a charge of +2, with one unpaired electron, its 9 nearest Sr (at first 3.35 to 3.53 Å away) move about 0.1 Å outwards. At a charge of +1, its 9 nearest Sr (at first 3.35 to 3.53 Å away) move about 0.05 Å outwards.", "At a charge of +2 the defect can capture an electron from the conduction-band bottom, which frees 1.15 eV. The atoms then move, by 2.6 amu^½ Å in mass-weighted distance, and give 0.30 eV to phonons, so the emission peaks at 0.85 eV. Of that relaxation, 0.17 eV is the correction for the cell's size, mostly for the ions' polarisation beyond it. The motion and its forces are only those within the cell. By the forces that set off that motion, the phonons' mean energy is 25 meV, and so the Huang–Rhys factor is 12. That makes the band 0.20 eV wide at half its height in the cold, and 0.30 eV at 300 K. The two states' parabolas cross 0.60 eV up, which is the classical barrier to capture without light. Any error in HSE06's gap passes into these energies. Stiff modes rule the phonons' mean energy, so the Huang–Rhys factor is a lower bound. In our tests in GaN, this method's emission peaks were 0.15 to 0.9 eV too low.", "No search was made for a distortion that traps its electron on the host's atoms, and one so light is taken to stay free.", "These numbers aren't settled, and are only for information. With the Fermi level at the valence-band top, the formation energy came out at −1.00 eV at a charge of +3.", "With the Fermi level at the valence-band top, the formation energy is 3.60 eV at a charge of −1. By these runs that charge is never stable, and in a larger cell the defect may not keep it.", "O₂ is taken as no richer than at 1000 K and 1 bar, and all else is at 0 K. With the Fermi level less than 0.61 eV above the valence-band top its energy is below zero, so it would form until it had pushed the Fermi level back."]}, "run_times": {"this_property": ["Our DFT code, r²SCAN single point, 2 runs (7 atoms): 9 s (75 k-points) and 14 s (243 k-points) on 4 vCPUs (AMD EPYC).", "Our DFT code, r²SCAN single point with band energies, 6 runs (7 atoms, 75 k-points): from 7 s (bands at 6 k-points) to 19 s (bands at 50 k-points) on 4 vCPUs (AMD EPYC), summing to 62 s.", "Our DFT code, HSE06 single point (7 atoms, 72 k-points): 33 s on 16 vCPUs (AMD EPYC).", "Our DFT code, r²SCAN single point with band energies (7 atoms, 147 k-points, bands at 4 k-points): 13 s on 4 vCPUs (Intel Xeon).", "Our DFT code, r²SCAN DFPT Γ-point phonons, permittivity and Born charges with their ground state (7 atoms, 72 k-points, 576-point k-mesh for the density and further k-points of its own for the field's response): 1.9 min on 16 vCPUs (Intel Xeon).", "pydefect, finite-size charge corrections, 13 runs: 2 to 3 s each on 4 vCPUs, summing to 30 s.", "Its runs, timed or not, include those on the perfect crystal, and any on an element, but not those behind its hull of competing phases."]}}